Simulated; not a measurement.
{"material": "amorphous SiO₂/largely crystalline HfO₂ with an oxide layer of 75% Tm and 25% Po", "family": "dipole layers between amorphous silica and largely crystalline hafnia", "design": {"dopant": "Po", "codopant": "Tm", "share": 75}, "added_cations_1e14_per_cm2": {"Po": 1.81, "Tm": 5.44}, "method": "Learned potentials made this structure. NEP89 quenched the two films, and PET-MAD relaxed them, and then, with every mass set to 25 u, melted the middle of the stack at 5000 K, held it at 3200 K for 4.5 ps, cooled it to 1400 K in 9 ps and then to 100 K, and relaxed it. r²SCAN in our DFT code at 500 eV (PAW, Γ point, dipole correction) then relaxed it for up to 12 steps, towards 0.12 eV/Å. Atoms tagged 0 stayed where the potentials put them, and those tagged 2 moved as one body. The undoped stacks' and crystalline oxides' values were calculated beforehand in our DFT code, with the same PAW files. A threshold shift is the vacuum step of a blank, which is the same stack with a layer of HfO₂, less this stack's. The learned potential is poor for open 4f shells, so it melted Lu in place of Tm, and only the DFT relaxation tells the two apart. There Tm is trivalent, with its 4f electrons held in the core, so their levels are left out of the gap.", "check_against_measurements": "This method missed its check: for six elements, differences between mean shifts were 0.32 V off, where 0.25 was allowed and predicting no change gives 0.44. That supports a large change's direction, and not its size. The other quantities are unchecked. No measured shift was compared for Po. No measured shift was compared for Tm.", "limits": "There is no silicon channel, gate metal or fixed charge, and the layer was put at the interface by hand. The potentials have no explicit long-range electrostatics. PET-MAD's energies favour large dipoles more than r²SCAN's do, so it probably exaggerates differences between layers. The slab's free faces can set its gap. The melt's height is fixed by an assumed volume for each oxide, which the added thickness mostly repeats.", "note": "This is one small glass. Its step scatters from glass to glass by 0.6 to 1.2 V, depending on the layer, so only the mean of many is a prediction. A state's shares are as our DFT code divides it among the atoms, and another division would give other shares.", "caution": "Some of these results are doubtful; see the notes after them.", "zero_of_the_shifts": "The blank only adds HfO₂ to HfO₂, which should shift nothing, yet its vacuum step lies 0.26 ± 0.05 V from that of the stack with no layer, for an unknown cause. So the zero of these shifts is unsure by about that much, and those from the blank were mostly more negative than the measured ones.", "threshold_shift_of_all_cells_V": {"mean": -0.529, "standard_error": 0.073, "cells": 125, "mean_from_the_stack_with_no_layer": -0.262}, "r2SCAN": {"vacuum_step_hafnia_less_silica_eV": -0.063, "slab_gap_eV": 2.853, "highest_filled_state_shares": {"Si": 0.0, "O": 0.94, "Hf": 0.06, "Po": 0.0, "Tm": 0.0}, "lowest_empty_state_shares": {"Si": 0.03, "O": 0.49, "Hf": 0.03, "Po": 0.43, "Tm": 0.03}, "threshold_shift_V": -1.958, "largest_force_left_eV_per_angstrom": 0.093, "dopants": {"Po": {"effective_coordination_number": 3.19, "oxygen_bond_angstrom": 2.022, "share_of_its_oxygens_on_Si": 0.29, "share_of_its_oxygens_on_Hf": 0.43}, "Tm": {"effective_coordination_number": 4.74, "oxygen_bond_angstrom": 2.197, "share_of_its_oxygens_on_Si": 0.37, "share_of_its_oxygens_on_Hf": 0.59}}, "Si_O_Si_bridges": 42, "oxygens_on_one_Si": 12, "O_O_bonds": 0}, "structure_from_the_learned_potentials": {"cell_angstrom": [10.5, 10.5, 29.0], "elements": "Si O O Si O O Si O O O O O O O O O O O Si Si O Si O O O O Si Si O O Si O O Si Si O Si O Si Si O O O O Si Si O O O O O O O Si Si O O O Si Si Si O O Si O O O Si O O O Si O Hf Hf O Hf O O O Hf O O Hf O O O O O O Hf Hf Hf O O O O Hf O Hf Hf O O Hf Hf O O Hf O Hf Hf O Hf O Hf O Hf O O O O O Hf O O Hf O O O Hf O O O O O O O O O O O Hf O Hf O Po O O Tm O Tm Tm Tm Tm O O O Tm O Po O O O O O", "tags": "110110010111001001101111011001000100010100000111100100100011011010001010111222122112212221121211222211121221122221121111221122121121211221221112111111111111111111111", "positions_angstrom": [[3.915, 9.81, 11.321], [3.632, 6.701, 9.698], [6.627, 9.704, 5.315], [9.052, 1.905, 11.627], [6.383, 4.215, 15.848], [6.718, 4.893, 7.509], [4.509, 2.993, 8.222], [5.886, 2.888, 9.041], [7.6, 8.615, 7.607], [1.095, 10.381, 9.956], [7.917, 5.417, 14.154], [6.929, 8.921, 10.382], [5.556, 5.339, 5.172], [1.045, 4.351, 5.833], [3.98, 9.701, 9.734], [8.348, 3.036, 8.172], [1.243, 9.675, 5.446], [7.465, 4.616, 10.124], [9.973, 6.438, 10.409], [0.204, 8.68, 6.222], [3.736, 8.275, 11.918], [6.939, 10.039, 11.612], [10.458, 1.078, 12.084], [0.528, 7.704, 10.201], [4.457, 6.346, 7.291], [7.854, 0.839, 11.294], [3.948, 6.697, 11.286], [7.862, 9.688, 6.392], [9.864, 2.401, 6.135], [0.201, 5.008, 9.934], [4.021, 10.445, 8.332], [7.293, 3.114, 5.724], [2.915, 6.08, 5.199], [0.413, 3.389, 9.708], [3.371, 5.82, 8.354], [4.822, 3.277, 6.643], [7.117, 3.914, 8.753], [9.187, 9.552, 9.621], [1.555, 5.878, 6.088], [7.143, 5.68, 15.577], [3.652, 4.265, 8.772], [3.831, 10.454, 5.211], [1.917, 5.953, 7.669], [3.85, 1.557, 8.421], [6.113, 4.17, 6.17], [1.299, 0.968, 11.147], [5.386, 6.234, 11.842], [9.417, 6.225, 11.929], [5.333, 10.433, 11.799], [1.891, 1.73, 6.064], [5.171, 9.845, 7.35], [1.579, 2.538, 10.63], [8.015, 0.734, 6.881], [0.844, 2.901, 6.569], [6.812, 10.062, 14.528], [9.223, 9.119, 5.714], [2.683, 10.059, 7.496], [0.941, 3.118, 8.182], [0.229, 9.122, 9.415], [8.024, 8.492, 9.21], [2.395, 0.167, 6.009], [2.712, 5.852, 11.959], [7.391, 9.477, 13.074], [8.362, 2.306, 6.701], [2.713, 0.359, 11.822], [4.749, 7.971, 5.293], [0.517, 7.113, 5.831], [4.431, 6.442, 5.677], [8.66, 6.997, 9.511], [0.293, 8.938, 7.83], [9.597, 2.63, 10.271], [5.069, 9.499, 5.751], [10.15, 7.076, 20.107], [3.754, 3.242, 18.808], [8.925, 0.144, 17.08], [3.716, 9.081, 22.009], [4.833, 7.332, 22.297], [6.198, 0.329, 23.77], [0.446, 2.736, 17.73], [3.714, 5.586, 22.009], [4.831, 0.331, 22.295], [3.739, 5.19, 14.311], [7.614, 4.203, 19.09], [7.497, 9.075, 23.398], [3.716, 2.083, 22.007], [9.824, 8.814, 17.552], [8.966, 5.578, 22.009], [6.242, 2.075, 21.811], [8.641, 0.325, 23.82], [7.488, 7.257, 19.321], [6.484, 9.059, 19.726], [2.248, 9.079, 23.402], [9.222, 7.158, 18.328], [3.392, 3.833, 23.821], [8.175, 5.981, 16.794], [5.108, 3.906, 20.187], [8.641, 3.824, 23.819], [4.831, 3.834, 22.295], [8.646, 7.327, 23.826], [7.493, 2.074, 23.396], [3.895, 7.481, 18.316], [0.466, 7.286, 15.247], [5.196, 0.162, 20.136], [2.245, 2.081, 23.397], [1.006, 5.491, 19.766], [0.949, 3.832, 23.771], [8.968, 9.075, 22.009], [4.106, 0.175, 18.295], [2.446, 6.614, 19.21], [10.085, 7.327, 22.301], [10.081, 3.826, 22.296], [0.996, 9.07, 21.818], [7.496, 5.576, 23.398], [2.737, 1.454, 19.081], [4.474, 5.076, 16.21], [3.397, 7.334, 23.828], [0.856, 2.061, 19.696], [5.06, 7.346, 20.144], [5.043, 5.626, 18.101], [8.291, 2.067, 17.653], [6.244, 9.073, 21.814], [6.204, 7.327, 23.772], [9.229, 3.898, 17.82], [5.259, 1.967, 18.261], [6.199, 3.83, 23.769], [2.245, 5.582, 23.401], [3.81, 0.791, 16.428], [0.992, 2.075, 21.813], [10.214, 0.601, 20.144], [0.518, 2.174, 15.758], [6.243, 5.577, 21.813], [10.44, 5.569, 18.012], [0.994, 5.575, 21.816], [10.124, 3.746, 20.04], [0.516, 0.344, 16.604], [3.392, 0.333, 23.82], [8.965, 2.074, 22.005], [3.263, 3.788, 16.974], [0.954, 7.326, 23.776], [0.95, 0.331, 23.771], [0.935, 4.295, 13.618], [6.283, 5.553, 19.714], [5.333, 9.004, 18.085], [10.082, 0.326, 22.296], [3.478, 6.938, 16.361], [3.769, 0.58, 14.5], [2.684, 9.335, 14.685], [2.206, 3.845, 19.886], [6.934, 1.952, 19.481], [9.283, 1.351, 15.22], [10.102, 5.764, 14.317], [1.289, 8.836, 16.388], [7.839, 2.774, 14.726], [7.399, 5.392, 11.974], [2.16, 2.074, 14.492], [6.474, 1.152, 14.439], [7.724, 9.706, 15.805], [4.124, 7.633, 14.42], [8.456, 3.022, 12.654], [2.747, 4.024, 12.984], [2.744, 9.14, 18.014], [5.322, 9.361, 14.643], [7.71, 10.367, 18.876], [9.65, 3.87, 15.741], [5.878, 6.649, 15.342]]}, "structure_after_r2SCAN": {"cell_angstrom": [10.5, 10.5, 29.0], "elements": "Si O O Si O O Si O O O O O O O O O O O Si Si O Si O O O O Si Si O O Si O O Si Si O Si O Si Si O O O O Si Si O O O O O O O Si Si O O O Si Si Si O O Si O O O Si O O O Si O Hf Hf O Hf O O O Hf O O Hf O O O O O O Hf Hf Hf O O O O Hf O Hf Hf O O Hf Hf O O Hf O Hf Hf O Hf O Hf O Hf O O O O O Hf O O Hf O O O Hf O O O O O O O O O O O Hf O Hf O Po O O Tm O Tm Tm Tm Tm O O O Tm O Po O O O O O", "tags": "110110010111001001101111011001000100010100000111100100100011011010001010111222122112212221121211222211121221122221121111221122121121211221221112111111111111111111111", "positions_angstrom": [[3.915, 9.836, 11.29], [3.648, 6.745, 9.65], [6.627, 9.704, 5.315], [9.046, 1.916, 11.593], [6.417, 4.228, 15.746], [6.718, 4.893, 7.509], [4.509, 2.993, 8.222], [5.884, 2.892, 9.043], [7.6, 8.615, 7.607], [1.09, 10.409, 9.913], [7.962, 5.372, 14.065], [6.908, 8.945, 10.332], [5.556, 5.339, 5.172], [1.045, 4.351, 5.833], [3.983, 9.684, 9.71], [8.348, 3.036, 8.172], [1.243, 9.675, 5.446], [7.468, 4.625, 10.108], [9.995, 6.456, 10.389], [0.204, 8.68, 6.222], [3.736, 8.306, 11.87], [6.939, 10.074, 11.548], [10.447, 1.076, 12.037], [0.54, 7.727, 10.191], [4.457, 6.346, 7.291], [7.839, 0.876, 11.204], [3.939, 6.734, 11.238], [7.862, 9.688, 6.392], [9.864, 2.401, 6.135], [0.216, 5.03, 9.9], [4.021, 10.445, 8.332], [7.293, 3.114, 5.724], [2.915, 6.08, 5.199], [0.416, 3.41, 9.701], [3.371, 5.82, 8.354], [4.822, 3.277, 6.643], [7.117, 3.914, 8.753], [9.185, 9.56, 9.611], [1.555, 5.878, 6.088], [7.177, 5.685, 15.465], [3.652, 4.265, 8.772], [3.831, 10.454, 5.211], [1.917, 5.953, 7.669], [3.85, 1.557, 8.421], [6.113, 4.17, 6.17], [1.293, 0.986, 11.113], [5.378, 6.29, 11.808], [9.44, 6.241, 11.895], [5.334, 10.478, 11.744], [1.891, 1.73, 6.064], [5.171, 9.845, 7.35], [1.581, 2.556, 10.61], [8.015, 0.734, 6.881], [0.844, 2.901, 6.569], [6.856, 10.05, 14.444], [9.223, 9.119, 5.714], [2.683, 10.059, 7.496], [0.941, 3.118, 8.182], [0.227, 9.138, 9.412], [8.026, 8.497, 9.203], [2.395, 0.167, 6.009], [2.718, 5.878, 11.884], [7.431, 9.485, 12.976], [8.362, 2.306, 6.701], [2.716, 0.384, 11.761], [4.749, 7.971, 5.293], [0.517, 7.113, 5.831], [4.431, 6.442, 5.677], [8.673, 7.009, 9.498], [0.293, 8.938, 7.83], [9.601, 2.653, 10.248], [5.069, 9.499, 5.751], [10.272, 7.031, 19.908], [3.871, 3.212, 18.621], [9.038, 0.118, 16.922], [3.841, 9.027, 21.8], [4.958, 7.279, 22.089], [6.323, 0.276, 23.562], [0.56, 2.656, 17.556], [3.84, 5.532, 21.801], [4.956, 0.278, 22.086], [3.819, 5.084, 14.15], [7.736, 4.184, 18.923], [7.622, 9.021, 23.19], [3.841, 2.03, 21.799], [9.932, 8.785, 17.361], [9.091, 5.525, 21.801], [6.368, 2.022, 21.603], [8.766, 0.272, 23.612], [7.604, 7.218, 19.128], [6.613, 9.023, 19.527], [2.373, 9.026, 23.194], [9.34, 7.133, 18.151], [3.517, 3.779, 23.613], [8.261, 6.013, 16.611], [5.264, 3.826, 19.976], [8.766, 3.77, 23.611], [4.956, 3.78, 22.087], [8.771, 7.273, 23.618], [7.618, 2.021, 23.188], [4.004, 7.461, 18.158], [0.634, 7.238, 15.112], [5.335, 0.14, 19.932], [2.37, 2.028, 23.189], [1.129, 5.452, 19.567], [1.074, 3.778, 23.563], [9.093, 9.021, 21.8], [4.221, 0.141, 18.126], [2.568, 6.584, 19.056], [10.21, 7.273, 22.092], [10.206, 3.773, 22.088], [1.122, 9.016, 21.61], [7.621, 5.522, 23.19], [2.88, 1.416, 18.936], [4.492, 5.059, 16.061], [3.522, 7.28, 23.62], [0.998, 1.99, 19.508], [5.185, 7.309, 19.938], [5.115, 5.566, 17.939], [8.357, 2.064, 17.416], [6.369, 9.019, 21.606], [6.329, 7.273, 23.563], [9.38, 3.834, 17.733], [5.359, 1.925, 18.032], [6.324, 3.776, 23.561], [2.37, 5.528, 23.193], [3.791, 0.791, 16.285], [1.118, 2.022, 21.605], [10.334, 0.543, 19.907], [0.603, 2.14, 15.577], [6.369, 5.523, 21.605], [10.547, 5.539, 17.811], [1.119, 5.522, 21.607], [10.239, 3.691, 19.812], [0.624, 0.321, 16.409], [3.517, 0.279, 23.612], [9.09, 2.021, 21.797], [3.309, 3.742, 16.793], [1.079, 7.272, 23.568], [1.075, 0.278, 23.562], [0.974, 4.307, 13.422], [6.393, 5.522, 19.524], [5.451, 8.973, 17.893], [10.207, 0.272, 22.088], [3.538, 6.923, 16.206], [3.826, 0.577, 14.383], [2.749, 9.347, 14.513], [2.325, 3.809, 19.688], [7.001, 1.935, 19.299], [9.369, 1.309, 15.046], [10.162, 5.709, 14.291], [1.407, 8.816, 16.249], [7.899, 2.762, 14.731], [7.411, 5.454, 11.952], [2.231, 2.066, 14.274], [6.534, 1.142, 14.361], [7.804, 9.67, 15.679], [4.174, 7.626, 14.279], [8.452, 3.013, 12.622], [2.774, 4.009, 12.824], [2.857, 9.112, 17.879], [5.371, 9.358, 14.538], [7.82, 10.352, 18.685], [9.764, 3.832, 15.61], [5.927, 6.652, 15.18]]}, "notes_on_the_results": {"known_limit": "Where our DFT code holds a lanthanide's 4f shell in the core, it uses pslibrary's PAW files with an added f projector. That projector was set by agreement with VASP, so a repeat in VASP isn't wholly independent. "}, "run_times": ["melt and quench of 2 cells with the learned potential PET-MAD, 64 runs (165 atoms): 2,279 to 7,648 s each on 4 vCPUs (AMD EPYC, Intel Xeon).", "r²SCAN relaxation in our DFT code, 127 runs (165 atoms): 363 to 1,879 s each on 16 vCPUs (AMD EPYC, Intel Xeon).", "HSE06 single point in our DFT code, 4 runs (165 atoms): 775 to 1,304 s each on 16 vCPUs (AMD EPYC, Intel Xeon)."]}